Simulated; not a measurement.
{"formula": "PbCO3", "space_group": "Pnma", "property": "infrared spectrum", "method": {"name": "r²SCAN, from the harmonic vibrations at Γ and the Born charges", "program": "dft", "known_error": "In our tests of r²SCAN on 200 measured infrared and Raman lines of 41 crystals, half of the frequencies were within 1.6% and nine in ten within 7%, soft ones worst, but no intensity was compared with a measurement."}, "notes": ["By symmetry, the optical modes are 9Ag + 6B1g + 9B2g + 6B3g, seen in Raman spectra alone; 8B1u + 5B2u + 8B3u, seen in infrared spectra alone; and 6Au, seen in neither.", "Only a few kinds of bond are examined in naming a mode's motion, so it may also stretch others.", "The lines are at their harmonic, transverse frequencies. Stability away from Γ wasn't calculated. Intensities are areas, averaged over directions and for a mole of the formula as it's written. A relative one has the largest as 100, and is null where symmetry forbids the line. Brackets give the direction of the field that is absorbed. Only the main shares of the kinetic energy are given.", "The values leave out spin–orbit coupling.", "The remaining notes are on the crystal's structure and ground state.", "The gap in r²SCAN is typically 20 to 30% too narrow, by our tests.", "With spin–orbit coupling a gap in r²SCAN is usually too narrow, so it needn't be nearer the real one than the gap without."], "caution": "Some of these results are doubtful; see the notes after them.", "structure": {"cell": {"a": 6.095, "b": 5.189, "c": 8.529}, "sites": [["Pb", "4c", 0.2459, 0.25, 0.0831], ["C", "4c", 0.0886, 0.25, 0.7397], ["O", "4c", 0.097, 0.25, 0.5887], ["O", "8d", 0.0906, 0.0351, 0.8154]], "relaxed_in": "r²SCAN", "starting_structure": "a measured one from the Crystallography Open Database"}, "values": {"infrared_active_lines": 21, "strongest_line_cm-1": 1413, "its_intensity_km_per_mol": 1510, "total_intensity_km_per_mol": 4010, "highest_polar_longitudinal_frequency_cm-1": 1508, "lines": [{"frequency_cm-1": 21, "symmetry": "Au", "relative_intensity": null, "raman_active": false, "kinetic_energy": "Pb 85%, O 15%"}, {"frequency_cm-1": 57, "symmetry": "B1g", "relative_intensity": null, "raman_active": true, "kinetic_energy": "Pb 96%"}, {"frequency_cm-1": 57, "symmetry": "B1u (∥ c)", "relative_intensity": 0, "raman_active": false, "kinetic_energy": "Pb 97%"}, {"frequency_cm-1": 57, "symmetry": "B3g", "relative_intensity": null, "raman_active": true, "kinetic_energy": "Pb 98%"}, {"frequency_cm-1": 59, "symmetry": "Ag", "relative_intensity": null, "raman_active": true, "kinetic_energy": "Pb 66%, O 28%"}, {"frequency_cm-1": 64, "symmetry": "B2g", "relative_intensity": null, "raman_active": true, "kinetic_energy": "Pb 99%"}, {"frequency_cm-1": 67, "symmetry": "Ag", "relative_intensity": null, "raman_active": true, "kinetic_energy": "Pb 90%"}, {"frequency_cm-1": 69, "symmetry": "Ag", "relative_intensity": null, "raman_active": true, "kinetic_energy": "O 48%, Pb 43%"}, {"frequency_cm-1": 81, "symmetry": "Au", "relative_intensity": null, "raman_active": false, "kinetic_energy": "O 80%"}, {"frequency_cm-1": 91, "symmetry": "B2u (∥ b)", "relative_intensity": 20, "raman_active": false, "kinetic_energy": "O 67%, Pb 21%", "motion": "shifts CO₃ groups"}, {"frequency_cm-1": 93, "symmetry": "B3u (∥ a)", "relative_intensity": 13, "raman_active": false, "kinetic_energy": "O 59%, Pb 25%, C 16%", "motion": "shifts CO₃ groups"}, {"frequency_cm-1": 101, "symmetry": "B1g", "relative_intensity": null, "raman_active": true, "kinetic_energy": "O 89%", "motion": "shifts CO₃ groups"}, {"frequency_cm-1": 105, "symmetry": "B1u (∥ c)", "relative_intensity": 20, "raman_active": false, "kinetic_energy": "O 64%, Pb 22%", "motion": "shifts CO₃ groups"}, {"frequency_cm-1": 109, "symmetry": "B2g", "relative_intensity": null, "raman_active": true, "kinetic_energy": "Pb 99%"}, {"frequency_cm-1": 115, "symmetry": "B3g", "relative_intensity": null, "raman_active": true, "kinetic_energy": "O 84%", "motion": "shifts CO₃ groups"}, {"frequency_cm-1": 118, "symmetry": "B3u (∥ a)", "relative_intensity": 0, "raman_active": false, "kinetic_energy": "Pb 97%"}, {"frequency_cm-1": 127, "symmetry": "B2u (∥ b)", "relative_intensity": 3, "raman_active": false, "kinetic_energy": "O 99%", "motion": "turns CO₃ groups"}, {"frequency_cm-1": 139, "symmetry": "Ag", "relative_intensity": null, "raman_active": true, "kinetic_energy": "O 80%, C 19%", "motion": "shifts CO₃ groups"}, {"frequency_cm-1": 143, "symmetry": "B3g", "relative_intensity": null, "raman_active": true, "kinetic_energy": "O 97%", "motion": "turns CO₃ groups"}, {"frequency_cm-1": 149, "symmetry": "B1u (∥ c)", "relative_intensity": 2, "raman_active": false, "kinetic_energy": "O 97%", "motion": "turns CO₃ groups"}, {"frequency_cm-1": 151, "symmetry": "B1g", "relative_intensity": null, "raman_active": true, "kinetic_energy": "O 94%", "motion": "turns CO₃ groups"}, {"frequency_cm-1": 155, "symmetry": "B2g", "relative_intensity": null, "raman_active": true, "kinetic_energy": "O 83%, C 16%", "motion": "shifts CO₃ groups"}, {"frequency_cm-1": 159, "symmetry": "B2u (∥ b)", "relative_intensity": 0, "raman_active": false, "kinetic_energy": "O 99%", "motion": "turns CO₃ groups"}, {"frequency_cm-1": 161, "symmetry": "Au", "relative_intensity": null, "raman_active": false, "kinetic_energy": "O 88%", "motion": "shifts CO₃ groups"}, {"frequency_cm-1": 175, "symmetry": "B3u (∥ a)", "relative_intensity": 0, "raman_active": false, "kinetic_energy": "O 80%, C 20%", "motion": "shifts CO₃ groups"}, {"frequency_cm-1": 182, "symmetry": "B2g", "relative_intensity": null, "raman_active": true, "kinetic_energy": "O 89%"}, {"frequency_cm-1": 182, "symmetry": "B1g", "relative_intensity": null, "raman_active": true, "kinetic_energy": "O 96%", "motion": "turns CO₃ groups"}, {"frequency_cm-1": 203, "symmetry": "Au", "relative_intensity": null, "raman_active": false, "kinetic_energy": "O 99%", "motion": "turns CO₃ groups"}, {"frequency_cm-1": 215, "symmetry": "Ag", "relative_intensity": null, "raman_active": true, "kinetic_energy": "O 98%", "motion": "turns CO₃ groups"}, {"frequency_cm-1": 230, "symmetry": "B3g", "relative_intensity": null, "raman_active": true, "kinetic_energy": "O 98%", "motion": "turns CO₃ groups"}, {"frequency_cm-1": 237, "symmetry": "B2g", "relative_intensity": null, "raman_active": true, "kinetic_energy": "O 84%, C 16%", "motion": "shifts CO₃ groups"}, {"frequency_cm-1": 243, "symmetry": "B3u (∥ a)", "relative_intensity": 0, "raman_active": false, "kinetic_energy": "O 99%", "motion": "turns CO₃ groups"}, {"frequency_cm-1": 249, "symmetry": "B1u (∥ c)", "relative_intensity": 0, "raman_active": false, "kinetic_energy": "O 79%, C 21%", "motion": "shifts CO₃ groups"}, {"frequency_cm-1": 667, "symmetry": "B3g", "relative_intensity": null, "raman_active": true, "kinetic_energy": "O 92%", "motion": "bends CO₃ groups"}, {"frequency_cm-1": 673, "symmetry": "Ag", "relative_intensity": null, "raman_active": true, "kinetic_energy": "O 92%", "motion": "bends CO₃ groups"}, {"frequency_cm-1": 675, "symmetry": "Au", "relative_intensity": null, "raman_active": false, "kinetic_energy": "O 92%", "motion": "bends CO₃ groups"}, {"frequency_cm-1": 675, "symmetry": "B1u (∥ c)", "relative_intensity": 2, "raman_active": false, "kinetic_energy": "O 93%", "motion": "bends CO₃ groups"}, {"frequency_cm-1": 678, "symmetry": "B2u (∥ b)", "relative_intensity": 2, "raman_active": false, "kinetic_energy": "O 92%", "motion": "bends CO₃ groups"}, {"frequency_cm-1": 681, "symmetry": "B1g", "relative_intensity": null, "raman_active": true, "kinetic_energy": "O 92%", "motion": "bends CO₃ groups"}, {"frequency_cm-1": 695, "symmetry": "B2g", "relative_intensity": null, "raman_active": true, "kinetic_energy": "O 94%", "motion": "bends CO₃ groups"}, {"frequency_cm-1": 699, "symmetry": "B3u (∥ a)", "relative_intensity": 0, "raman_active": false, "kinetic_energy": "O 92%", "motion": "bends CO₃ groups"}, {"frequency_cm-1": 837, "symmetry": "B3u (∥ a)", "relative_intensity": 3, "raman_active": false, "kinetic_energy": "C 79%, O 21%", "motion": "bends CO₃ groups"}, {"frequency_cm-1": 838, "symmetry": "Ag", "relative_intensity": null, "raman_active": true, "kinetic_energy": "C 79%, O 21%", "motion": "bends CO₃ groups"}, {"frequency_cm-1": 869, "symmetry": "B2g", "relative_intensity": null, "raman_active": true, "kinetic_energy": "C 79%, O 21%", "motion": "bends CO₃ groups"}, {"frequency_cm-1": 870, "symmetry": "B1u (∥ c)", "relative_intensity": 0, "raman_active": false, "kinetic_energy": "C 79%, O 21%", "motion": "bends CO₃ groups"}, {"frequency_cm-1": 1068, "symmetry": "B2g", "relative_intensity": null, "raman_active": true, "kinetic_energy": "O 100%", "motion": "stretches C–O symmetrically"}, {"frequency_cm-1": 1069, "symmetry": "B3u (∥ a)", "relative_intensity": 0, "raman_active": false, "kinetic_energy": "O 100%", "motion": "stretches C–O symmetrically"}, {"frequency_cm-1": 1071, "symmetry": "B1u (∥ c)", "relative_intensity": 0, "raman_active": false, "kinetic_energy": "O 100%", "motion": "stretches C–O symmetrically"}, {"frequency_cm-1": 1072, "symmetry": "Ag", "relative_intensity": null, "raman_active": true, "kinetic_energy": "O 100%", "motion": "stretches C–O symmetrically"}, {"frequency_cm-1": 1371, "symmetry": "Au", "relative_intensity": null, "raman_active": false, "kinetic_energy": "C 73%, O 27%", "motion": "stretches C–O antisymmetrically"}, {"frequency_cm-1": 1388, "symmetry": "Ag", "relative_intensity": null, "raman_active": true, "kinetic_energy": "C 74%, O 26%", "motion": "stretches C–O antisymmetrically"}, {"frequency_cm-1": 1389, "symmetry": "B3g", "relative_intensity": null, "raman_active": true, "kinetic_energy": "C 73%, O 27%", "motion": "stretches C–O antisymmetrically"}, {"frequency_cm-1": 1398, "symmetry": "B3u (∥ a)", "relative_intensity": 0, "raman_active": false, "kinetic_energy": "C 72%, O 28%", "motion": "stretches C–O antisymmetrically"}, {"frequency_cm-1": 1404, "symmetry": "B1g", "relative_intensity": null, "raman_active": true, "kinetic_energy": "C 74%, O 26%", "motion": "stretches C–O antisymmetrically"}, {"frequency_cm-1": 1405, "symmetry": "B1u (∥ c)", "relative_intensity": 99, "raman_active": false, "kinetic_energy": "C 75%, O 25%", "motion": "stretches C–O antisymmetrically"}, {"frequency_cm-1": 1413, "symmetry": "B2u (∥ b)", "relative_intensity": 100, "raman_active": false, "kinetic_energy": "C 75%, O 25%", "motion": "stretches C–O antisymmetrically"}, {"frequency_cm-1": 1493, "symmetry": "B2g", "relative_intensity": null, "raman_active": true, "kinetic_energy": "C 72%, O 28%", "motion": "stretches C–O antisymmetrically"}]}, "measured": ["The measured highest Raman-active phonon that isn't an LO mode is 1477 cm⁻¹, at 298 K, by Raman spectroscopy, on a single crystal (Martens et al., American Mineralogist, 2004).", "A measured frequency includes anharmonicity, which a harmonic one leaves out, and a mode that the measurement doesn't see can lie higher."], "ground_state": {"method": "r²SCAN", "program": "dft", "energy_above_hull_meV_per_atom": 0, "magnetic_order": "none"}, "notes_on_the_results": {"notes": ["The second strongest line, at 1405 cm⁻¹, is 99% as strong as the strongest, so a small error could make them change places.", "The Born charges, as means over directions and each element's atoms, are 3.49 for Pb, 2.11 for C and −1.87 for O. A line's dipole needn't follow from the mean Born charges, since their principal values run from −0.02 to 3.18 for C and from −2.76 to −0.96 for O."]}, "run_times": {"this_property": ["r²SCAN DFPT Γ-point phonons, permittivity and Born charges with their ground state (20 atoms, 36 k-points, further k-points of its own for the field's response): 25 s on 16 vCPUs (AMD EPYC)."]}}